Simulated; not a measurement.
{"formula": "Sr3Pd4Zn2", "space_group": "C2/m", "property": "relaxed structure and formation energy", "method": {"name": "r²SCAN", "program": "dft", "known_error": "On alloys and other crystals with few anions or none in our tests, it missed measured formation enthalpies by 0.05 eV per atom and volumes by 1.5% on average. Its competing phases and elements may have used any of our builds. Put on one zero, their energies agreed within 0.13 meV per atom in nine of ten, but about one magnetic run in fifty ended in another state."}, "notes": ["A learned potential took the relaxation's first steps, and DFT finished it. No distortion of lower symmetry was looked for, except any that an order of spins or orbitals brings, so the crystal may be unstable against one.", "The hull is built from a list of measured and predicted phases of these elements, in the same method. Most of those were relaxed by a learned potential and then loosely by DFT, which in a few left the potential's cell as it was.", "In our tests the cohesive energies of 22 transition metals missed by 0.4 eV per atom on average, and a compound carries its elements' errors in proportion.", "The states at the Fermi level are averaged over about 0.1 eV.", "A label such as Sr1 counts that element's sites, in the structure's order.", "The formation energy is relative to fcc Sr (ferromagnetic in r²SCAN, unlike the real metal; the moments lower that metal by about 8 meV per Sr atom), fcc Pd (ferromagnetic in r²SCAN, unlike the real metal; the moments lower that metal by about 10 meV per Pd atom) and hcp Zn."], "structure": {"cell": {"a": 11.107, "b": 4.454, "c": 8.745, "beta": 108.69}, "sites": [["Sr", "2a", 0, 0, 0], ["Sr", "4i", 0.3693, 0, 0.3029], ["Pd", "4i", 0.1011, 0, 0.4279], ["Pd", "4i", 0.2804, 0, 0.9274], ["Zn", "4i", 0.3278, 0, 0.6626]], "relaxed_in": "r²SCAN", "before_relaxation": {"source": "a calculated one from the Alexandria database", "space_group": "C2/m", "cell": {"a": 11.182, "b": 4.513, "c": 8.813, "beta": 108.68}, "sites": [["Sr", "2a", 0, 0, 0], ["Sr", "4i", 0.3692, 0, 0.3029], ["Pd", "4i", 0.0992, 0, 0.4269], ["Pd", "4i", 0.2801, 0, 0.9276], ["Zn", "4i", 0.3274, 0, 0.6614]]}}, "values": {"formation_energy_eV_per_atom": -0.584, "energy_above_hull_meV_per_atom": 48, "cohesive_energy_eV_per_atom": 3.33, "band_gap_eV": 0.0, "states_at_fermi_level_per_eV_per_atom": 0.33, "unenhanced_sommerfeld_coefficient_mJ_per_K2_per_mol_of_atoms": 0.79, "density_g_per_cm3": 6.64, "volume_Å3_per_atom": 22.77, "magnetic_order": "none", "dimensions_of_bonding": 3, "is_polar": false, "nearest_neighbours_Å": {"Pd–Zn": 2.53, "Sr–Pd": 3.1}, "neighbours": {"Sr1": "8 Pd (4 at 3.21, 2 at 3.37 and 2 at 3.55 Å) and 4 Zn at 3.70 Å", "Sr2": "8 Pd at 3.10 to 3.49 Å, 4 Zn (2 at 3.20, 1 at 3.28 and 1 at 3.32 Å) and 1 Sr at 3.73 Å", "Pd1": "3 Zn (2 at 2.57 and 1 at 2.69 Å), 1 Pd at 2.91 Å and 6 Sr at 3.18 to 3.55 Å", "Pd2": "1 Zn at 2.53 Å, 2 Pd at 2.75 Å and 6 Sr at 3.10 to 3.37 Å", "Zn": "4 Pd (1 at 2.53, 2 at 2.57 and 1 at 2.69 Å), 6 Sr at 3.20 to 3.70 Å and 2 Zn at 3.59 Å"}, "lowest_mixture_of_other_formulas": [{"formula": "Sr2Pd2Zn", "space_group": "Immm", "share_of_atoms": 0.556, "formation_energy_eV_per_atom": -0.606, "structure_is_from": "OQMD"}, {"formula": "SrPd2Zn", "space_group": "R-3m", "share_of_atoms": 0.444, "formation_energy_eV_per_atom": -0.665, "structure_is_by_analogy": true}], "energy_above_that_mixture_meV_per_atom": 48}, "notes_on_the_results": {"notes": ["Another structure of this formula, one from Alexandria in space group C2/m too but with its atoms arranged differently, lies 39 meV per atom below the crystal. That structure has a formation energy of −0.623 eV per atom and 23.0 Å³ per atom, and is listed with 9 atoms in its primitive cell. On its own mesh of k-points, that structure's gap is zero in r²SCAN.", "No lower state came from starting with parallel spins."]}, "run_times": {"relaxation_and_ground_state": ["The learned potential PET-MAD, first guess at the structure, which DFT may not use (9 atoms): 10 s on 4 vCPUs (AMD EPYC).", "r²SCAN single point, 2 runs (9 atoms): 12 s (50 k-points, spin-polarised) and 12 s (180 k-points, light settings) on 4 vCPUs (Intel Xeon).", "r²SCAN single point, 3 runs (9 atoms): from 5 s (180 k-points, spin-polarised, light settings) to 8 s (480 k-points) on 16 vCPUs (AMD EPYC), summing to 19 s.", "r²SCAN relaxation (9 atoms, 200 k-points, 5 steps): 10 s on 16 vCPUs (AMD EPYC).", "r²SCAN single point with band energies (9 atoms, 240 k-points, bands at 264 k-points): 37 s on 16 vCPUs (Intel Xeon).", "Together these used 20 vCPU-minutes."]}}